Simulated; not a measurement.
{"formula": "Sr4Ru2O9", "space_group": "P321", "property": "infrared spectrum", "method": {"name": "r²SCAN, from the harmonic vibrations at Γ and the Born charges, with those charges from Berry phases, and with the electronic permittivity in HSE06", "program": "dft", "known_error": "In our tests of r²SCAN on 200 measured infrared and Raman lines of 41 crystals, half of the frequencies were within 1.6% and nine in ten within 7%, soft ones worst, but no intensity was compared with a measurement; none of those tests was on a magnet."}, "notes": ["In our tests HSE06's electronic permittivity was 5% below the measured one in MnO, and 7 to 25% below PBEsol+U's in four oxides.", "By symmetry, the optical modes are 21A1, seen in Raman spectra alone; 23A2, seen in infrared spectra alone; and 44E, seen in both Raman and infrared spectra.", "Only a few kinds of bond are examined in naming a mode's motion, so it may also stretch others.", "The lines are at their harmonic, transverse frequencies. Stability away from Γ wasn't calculated. Intensities are areas, averaged over directions and for a mole of the formula as it's written. A relative one has the largest as 100, and is null where symmetry forbids the line. Brackets give the direction of the field that is absorbed. Only the main shares of the kinetic energy are given.", "The remaining notes are on the crystal's structure and ground state.", "r²SCAN can choose the wrong magnetic order, or give one to a crystal that really has none."], "caution": "The crystal's structure or ground state is in some doubt; see the notes after the results.", "structure": {"cell": {"a": 9.653, "c": 8.107}, "sites": [["Sr", "3e", 0.3239, 0, 0], ["Sr", "3f", 0.3491, 0, 0.5], ["Sr", "6g", 0.018, 0.6819, 0.2466], ["Ru", "2c", 0, 0, 0.1717], ["Ru", "2d", "1/3", "2/3", 0.0728], ["Ru", "2d", "1/3", "2/3", 0.4146], ["O", "3e", 0.8456, 0, 0], ["O", "6g", 0.0096, 0.177, 0.7189], ["O", "6g", 0.1623, 0.5155, 0.2456], ["O", "6g", 0.1754, 0.684, 0.961], ["O", "6g", 0.1739, 0.6871, 0.5273]], "relaxed_in": "r²SCAN", "starting_structure": "a calculated one from the Materials Project"}, "values": {"infrared_active_lines": 67, "strongest_line_cm-1": 675, "its_intensity_km_per_mol": 2004, "total_intensity_km_per_mol": 11564, "highest_polar_longitudinal_frequency_cm-1": 777, "lines": [{"frequency_cm-1": 73, "symmetry": "A2 (∥ c)", "relative_intensity": 0, "raman_active": false, "kinetic_energy": "Sr 57%, O 39%"}, {"frequency_cm-1": 76, "symmetry": "A2 (∥ c)", "relative_intensity": 0, "raman_active": false, "kinetic_energy": "Sr 40%, Ru 40%, O 20%", "motion": "shifts Ru₂O₉ groups"}, {"frequency_cm-1": 84, "symmetry": "E (⊥ c)", "relative_intensity": 0, "raman_active": true, "kinetic_energy": "Sr 66%, O 24%"}, {"frequency_cm-1": 89, "symmetry": "A1", "relative_intensity": null, "raman_active": true, "kinetic_energy": "Ru 49%, Sr 28%, O 23%", "motion": "shifts Ru₂O₉ groups"}, {"frequency_cm-1": 101, "symmetry": "A1", "relative_intensity": null, "raman_active": true, "kinetic_energy": "Sr 97%"}, {"frequency_cm-1": 102, "symmetry": "E (⊥ c)", "relative_intensity": 0, "raman_active": true, "kinetic_energy": "Sr 90%"}, {"frequency_cm-1": 102, "symmetry": "E (⊥ c)", "relative_intensity": 3, "raman_active": true, "kinetic_energy": "Sr 81%"}, {"frequency_cm-1": 105, "symmetry": "E (⊥ c)", "relative_intensity": 0, "raman_active": true, "kinetic_energy": "Sr 75%"}, {"frequency_cm-1": 107, "symmetry": "A2 (∥ c)", "relative_intensity": 1, "raman_active": false, "kinetic_energy": "Sr 50%, O 35%"}, {"frequency_cm-1": 110, "symmetry": "E (⊥ c)", "relative_intensity": 0, "raman_active": true, "kinetic_energy": "Sr 75%"}, {"frequency_cm-1": 116, "symmetry": "E (⊥ c)", "relative_intensity": 0, "raman_active": true, "kinetic_energy": "Sr 71%, Ru 19%"}, {"frequency_cm-1": 118, "symmetry": "A1", "relative_intensity": null, "raman_active": true, "kinetic_energy": "Sr 76%"}, {"frequency_cm-1": 121, "symmetry": "E (⊥ c)", "relative_intensity": 0, "raman_active": true, "kinetic_energy": "Sr 63%, O 21%, Ru 16%"}, {"frequency_cm-1": 123, "symmetry": "A1", "relative_intensity": null, "raman_active": true, "kinetic_energy": "Sr 80%"}, {"frequency_cm-1": 123, "symmetry": "A2 (∥ c)", "relative_intensity": 0, "raman_active": false, "kinetic_energy": "Sr 55%, O 34%"}, {"frequency_cm-1": 124, "symmetry": "E (⊥ c)", "relative_intensity": 0, "raman_active": true, "kinetic_energy": "Sr 58%, O 23%, Ru 19%"}, {"frequency_cm-1": 131, "symmetry": "E (⊥ c)", "relative_intensity": 0, "raman_active": true, "kinetic_energy": "Sr 87%"}, {"frequency_cm-1": 135, "symmetry": "A2 (∥ c)", "relative_intensity": 1, "raman_active": false, "kinetic_energy": "Sr 55%, O 31%"}, {"frequency_cm-1": 139, "symmetry": "E (⊥ c)", "relative_intensity": 5, "raman_active": true, "kinetic_energy": "Sr 55%, Ru 23%, O 22%"}, {"frequency_cm-1": 139, "symmetry": "A2 (∥ c)", "relative_intensity": 0, "raman_active": false, "kinetic_energy": "Sr 80%, O 17%"}, {"frequency_cm-1": 143, "symmetry": "E (⊥ c)", "relative_intensity": 3, "raman_active": true, "kinetic_energy": "Sr 76%, O 16%"}, {"frequency_cm-1": 150, "symmetry": "A1", "relative_intensity": null, "raman_active": true, "kinetic_energy": "Sr 66%, O 27%"}, {"frequency_cm-1": 152, "symmetry": "A2 (∥ c)", "relative_intensity": 0, "raman_active": false, "kinetic_energy": "Sr 91%"}, {"frequency_cm-1": 153, "symmetry": "E (⊥ c)", "relative_intensity": 0, "raman_active": true, "kinetic_energy": "Sr 77%, O 19%"}, {"frequency_cm-1": 157, "symmetry": "A1", "relative_intensity": null, "raman_active": true, "kinetic_energy": "Sr 55%, O 43%"}, {"frequency_cm-1": 158, "symmetry": "E (⊥ c)", "relative_intensity": 2, "raman_active": true, "kinetic_energy": "Sr 42%, O 41%, Ru 17%"}, {"frequency_cm-1": 158, "symmetry": "A2 (∥ c)", "relative_intensity": 5, "raman_active": false, "kinetic_energy": "O 54%, Sr 39%"}, {"frequency_cm-1": 165, "symmetry": "E (⊥ c)", "relative_intensity": 10, "raman_active": true, "kinetic_energy": "Sr 57%, O 24%, Ru 20%"}, {"frequency_cm-1": 166, "symmetry": "A2 (∥ c)", "relative_intensity": 11, "raman_active": false, "kinetic_energy": "Sr 71%, O 19%"}, {"frequency_cm-1": 169, "symmetry": "E (⊥ c)", "relative_intensity": 31, "raman_active": true, "kinetic_energy": "Sr 54%, O 24%, Ru 22%"}, {"frequency_cm-1": 176, "symmetry": "E (⊥ c)", "relative_intensity": 1, "raman_active": true, "kinetic_energy": "Sr 35%, O 35%, Ru 30%"}, {"frequency_cm-1": 178, "symmetry": "E (⊥ c)", "relative_intensity": 30, "raman_active": true, "kinetic_energy": "Sr 49%, O 31%, Ru 20%"}, {"frequency_cm-1": 195, "symmetry": "A1", "relative_intensity": null, "raman_active": true, "kinetic_energy": "O 45%, Sr 36%, Ru 20%", "motion": "bends Ru₂O₉ groups"}, {"frequency_cm-1": 198, "symmetry": "A2 (∥ c)", "relative_intensity": 0, "raman_active": false, "kinetic_energy": "Sr 47%, O 30%, Ru 23%"}, {"frequency_cm-1": 202, "symmetry": "A2 (∥ c)", "relative_intensity": 0, "raman_active": false, "kinetic_energy": "O 78%", "motion": "bends Ru₂O₉ groups"}, {"frequency_cm-1": 204, "symmetry": "A1", "relative_intensity": null, "raman_active": true, "kinetic_energy": "Ru 41%, O 31%, Sr 29%", "motion": "bends Ru₂O₉ groups"}, {"frequency_cm-1": 205, "symmetry": "A2 (∥ c)", "relative_intensity": 0, "raman_active": false, "kinetic_energy": "Ru 41%, Sr 41%, O 18%", "motion": "bends Ru₂O₉ groups"}, {"frequency_cm-1": 206, "symmetry": "E (⊥ c)", "relative_intensity": 2, "raman_active": true, "kinetic_energy": "O 86%", "motion": "bends Ru₂O₉ groups"}, {"frequency_cm-1": 222, "symmetry": "A1", "relative_intensity": null, "raman_active": true, "kinetic_energy": "O 68%, Sr 20%", "motion": "bends Ru₂O₉ groups"}, {"frequency_cm-1": 226, "symmetry": "E (⊥ c)", "relative_intensity": 0, "raman_active": true, "kinetic_energy": "O 93%", "motion": "bends Ru₂O₉ groups"}, {"frequency_cm-1": 235, "symmetry": "E (⊥ c)", "relative_intensity": 0, "raman_active": true, "kinetic_energy": "O 92%", "motion": "bends Ru₂O₉ groups"}, {"frequency_cm-1": 239, "symmetry": "A1", "relative_intensity": null, "raman_active": true, "kinetic_energy": "O 53%, Ru 41%", "motion": "bends Ru₂O₉ groups"}, {"frequency_cm-1": 245, "symmetry": "A1", "relative_intensity": null, "raman_active": true, "kinetic_energy": "O 81%, Ru 18%", "motion": "bends Ru₂O₉ groups"}, {"frequency_cm-1": 248, "symmetry": "E (⊥ c)", "relative_intensity": 0, "raman_active": true, "kinetic_energy": "O 58%, Ru 40%", "motion": "bends Ru₂O₉ groups"}, {"frequency_cm-1": 263, "symmetry": "E (⊥ c)", "relative_intensity": 0, "raman_active": true, "kinetic_energy": "O 57%, Ru 33%", "motion": "bends Ru₂O₉ groups"}, {"frequency_cm-1": 268, "symmetry": "E (⊥ c)", "relative_intensity": 0, "raman_active": true, "kinetic_energy": "O 59%, Ru 34%", "motion": "bends Ru₂O₉ groups"}, {"frequency_cm-1": 284, "symmetry": "A2 (∥ c)", "relative_intensity": 0, "raman_active": false, "kinetic_energy": "O 97%", "motion": "bends Ru₂O₉ groups"}, {"frequency_cm-1": 293, "symmetry": "E (⊥ c)", "relative_intensity": 0, "raman_active": true, "kinetic_energy": "O 83%, Ru 16%", "motion": "bends Ru₂O₉ groups"}, {"frequency_cm-1": 297, "symmetry": "E (⊥ c)", "relative_intensity": 0, "raman_active": true, "kinetic_energy": "O 84%", "motion": "bends Ru₂O₉ groups"}, {"frequency_cm-1": 305, "symmetry": "E (⊥ c)", "relative_intensity": 0, "raman_active": true, "kinetic_energy": "O 90%", "motion": "bends Ru₂O₉ groups"}, {"frequency_cm-1": 310, "symmetry": "E (⊥ c)", "relative_intensity": 2, "raman_active": true, "kinetic_energy": "O 89%", "motion": "bends Ru₂O₉ groups"}, {"frequency_cm-1": 316, "symmetry": "E (⊥ c)", "relative_intensity": 1, "raman_active": true, "kinetic_energy": "O 92%", "motion": "bends Ru₂O₉ groups"}, {"frequency_cm-1": 319, "symmetry": "A2 (∥ c)", "relative_intensity": 2, "raman_active": false, "kinetic_energy": "O 88%", "motion": "bends Ru₂O₉ groups"}, {"frequency_cm-1": 326, "symmetry": "A2 (∥ c)", "relative_intensity": 8, "raman_active": false, "kinetic_energy": "O 91%", "motion": "bends Ru₂O₉ groups"}, {"frequency_cm-1": 327, "symmetry": "A1", "relative_intensity": null, "raman_active": true, "kinetic_energy": "O 89%", "motion": "bends Ru₂O₉ groups"}, {"frequency_cm-1": 330, "symmetry": "E (⊥ c)", "relative_intensity": 0, "raman_active": true, "kinetic_energy": "O 95%", "motion": "bends Ru₂O₉ groups"}, {"frequency_cm-1": 331, "symmetry": "A1", "relative_intensity": null, "raman_active": true, "kinetic_energy": "O 96%", "motion": "bends Ru₂O₉ groups"}, {"frequency_cm-1": 331, "symmetry": "A2 (∥ c)", "relative_intensity": 6, "raman_active": false, "kinetic_energy": "O 87%", "motion": "bends Ru₂O₉ groups"}, {"frequency_cm-1": 336, "symmetry": "A1", "relative_intensity": null, "raman_active": true, "kinetic_energy": "O 86%", "motion": "bends Ru₂O₉ groups"}, {"frequency_cm-1": 340, "symmetry": "A2 (∥ c)", "relative_intensity": 0, "raman_active": false, "kinetic_energy": "O 94%", "motion": "bends Ru₂O₉ groups"}, {"frequency_cm-1": 355, "symmetry": "A1", "relative_intensity": null, "raman_active": true, "kinetic_energy": "O 85%", "motion": "bends Ru₂O₉ groups"}, {"frequency_cm-1": 398, "symmetry": "E (⊥ c)", "relative_intensity": 2, "raman_active": true, "kinetic_energy": "O 94%", "motion": "bends Ru₂O₉ groups"}, {"frequency_cm-1": 406, "symmetry": "E (⊥ c)", "relative_intensity": 7, "raman_active": true, "kinetic_energy": "O 91%", "motion": "bends Ru₂O₉ groups"}, {"frequency_cm-1": 414, "symmetry": "E (⊥ c)", "relative_intensity": 4, "raman_active": true, "kinetic_energy": "O 91%", "motion": "bends Ru₂O₉ groups"}, {"frequency_cm-1": 436, "symmetry": "E (⊥ c)", "relative_intensity": 0, "raman_active": true, "kinetic_energy": "O 100%", "motion": "stretches Ru–O antisymmetrically"}, {"frequency_cm-1": 452, "symmetry": "E (⊥ c)", "relative_intensity": 2, "raman_active": true, "kinetic_energy": "O 99%", "motion": "stretches Ru–O antisymmetrically"}, {"frequency_cm-1": 458, "symmetry": "E (⊥ c)", "relative_intensity": 20, "raman_active": true, "kinetic_energy": "O 93%", "motion": "stretches Ru–O"}, {"frequency_cm-1": 467, "symmetry": "E (⊥ c)", "relative_intensity": 14, "raman_active": true, "kinetic_energy": "O 95%", "motion": "stretches Ru–O"}, {"frequency_cm-1": 468, "symmetry": "A2 (∥ c)", "relative_intensity": 72, "raman_active": false, "kinetic_energy": "O 84%, Ru 16%", "motion": "stretches Ru–O"}, {"frequency_cm-1": 483, "symmetry": "A2 (∥ c)", "relative_intensity": 24, "raman_active": false, "kinetic_energy": "O 82%, Ru 17%", "motion": "stretches Ru–O"}, {"frequency_cm-1": 483, "symmetry": "E (⊥ c)", "relative_intensity": 42, "raman_active": true, "kinetic_energy": "O 88%", "motion": "stretches Ru–O"}, {"frequency_cm-1": 493, "symmetry": "A1", "relative_intensity": null, "raman_active": true, "kinetic_energy": "O 87%", "motion": "stretches Ru–O symmetrically"}, {"frequency_cm-1": 509, "symmetry": "A1", "relative_intensity": null, "raman_active": true, "kinetic_energy": "O 86%", "motion": "stretches Ru–O"}, {"frequency_cm-1": 521, "symmetry": "E (⊥ c)", "relative_intensity": 19, "raman_active": true, "kinetic_energy": "O 93%", "motion": "stretches Ru–O"}, {"frequency_cm-1": 535, "symmetry": "A2 (∥ c)", "relative_intensity": 13, "raman_active": false, "kinetic_energy": "O 87%", "motion": "stretches Ru–O"}, {"frequency_cm-1": 580, "symmetry": "A1", "relative_intensity": null, "raman_active": true, "kinetic_energy": "O 91%", "motion": "stretches Ru–O symmetrically"}, {"frequency_cm-1": 608, "symmetry": "E (⊥ c)", "relative_intensity": 62, "raman_active": true, "kinetic_energy": "O 88%", "motion": "stretches Ru–O antisymmetrically"}, {"frequency_cm-1": 636, "symmetry": "E (⊥ c)", "relative_intensity": 2, "raman_active": true, "kinetic_energy": "O 89%", "motion": "stretches Ru–O antisymmetrically"}, {"frequency_cm-1": 657, "symmetry": "E (⊥ c)", "relative_intensity": 5, "raman_active": true, "kinetic_energy": "O 88%", "motion": "stretches Ru–O antisymmetrically"}, {"frequency_cm-1": 675, "symmetry": "E (⊥ c)", "relative_intensity": 100, "raman_active": true, "kinetic_energy": "O 89%", "motion": "stretches Ru–O antisymmetrically"}, {"frequency_cm-1": 676, "symmetry": "A2 (∥ c)", "relative_intensity": 34, "raman_active": false, "kinetic_energy": "O 98%", "motion": "stretches Ru–O symmetrically"}, {"frequency_cm-1": 684, "symmetry": "A2 (∥ c)", "relative_intensity": 2, "raman_active": false, "kinetic_energy": "O 98%", "motion": "stretches Ru–O symmetrically"}, {"frequency_cm-1": 690, "symmetry": "A1", "relative_intensity": null, "raman_active": true, "kinetic_energy": "O 97%", "motion": "stretches Ru–O symmetrically"}, {"frequency_cm-1": 699, "symmetry": "E (⊥ c)", "relative_intensity": 1, "raman_active": true, "kinetic_energy": "O 85%", "motion": "stretches Ru–O antisymmetrically"}, {"frequency_cm-1": 733, "symmetry": "A1", "relative_intensity": null, "raman_active": true, "kinetic_energy": "O 95%", "motion": "stretches Ru–O symmetrically"}, {"frequency_cm-1": 738, "symmetry": "E (⊥ c)", "relative_intensity": 11, "raman_active": true, "kinetic_energy": "O 87%", "motion": "stretches Ru–O antisymmetrically"}, {"frequency_cm-1": 760, "symmetry": "A2 (∥ c)", "relative_intensity": 7, "raman_active": false, "kinetic_energy": "O 94%", "motion": "stretches Ru–O symmetrically"}, {"frequency_cm-1": 763, "symmetry": "A1", "relative_intensity": null, "raman_active": true, "kinetic_energy": "O 95%", "motion": "stretches Ru–O symmetrically"}]}, "ground_state": {"method": "r²SCAN", "program": "dft", "energy_above_hull_meV_per_atom": 0, "magnetic_order": "antiferromagnetic"}, "notes_on_the_results": {"notes": ["The Born charges, as means over directions and each element's atoms, are 2.72 for Sr, 4.26 for Ru and −2.15 for O. A line's dipole needn't follow from the mean Born charges, since their principal values run from 1.50 to 3.64 for Sr and from −3.87 to −1.07 for O.", "The remaining notes are on the crystal's structure and ground state.", "Without a U, the gap in r²SCAN of a compound with moments on an open d shell can be several times too narrow.", "The ground state leaves out spin–orbit coupling, which is strong on Ru, and can change or remove the moments, and with them the order and any gap."]}, "run_times": {"this_property": ["r²SCAN finite-difference Γ-point phonons with their ground state (45 atoms, 48 k-points, spin-polarised): 86 min on 16 vCPUs (Intel Xeon).", "r²SCAN single point with Berry-phase polarisation, 46 runs (45 atoms, 80 k-points, spin-polarised): 81 s to 6.2 min each on 16 vCPUs, summing to 2.9 h.", "HSE06 single point (45 atoms, 18 k-points, spin-polarised): 4.8 min on 16 vCPUs (Intel Xeon).", "HSE06 DFPT permittivity and Born charges with their ground state (45 atoms, 18 k-points, further k-points of its own for the field's response, spin-polarised): 31 min on 32 vCPUs (Intel Xeon).", "Together these used 86 vCPU-hours."]}}